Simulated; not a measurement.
{"formula": "K2Zn2O3", "space_group": "C2/m", "property": "refractive index and optical absorption", "method": {"name": "r²SCAN by independent particles, moved to HSE06's gap, without excitons, local fields, phonons or spin–orbit coupling", "program": "dft", "known_error": "In our tests on 54 crystals with direct gaps over 1.2 eV, it missed the refractive index measured below the gap by 3% on average, while Abbe numbers were about a quarter too high, and absorption near the edge was often only half the measured."}, "notes": ["The onsets share the error of HSE06's gap. In our tests on 31 oxides and halides of Zn, Cd, Ga, In, Ge, Sn or Sb, HSE06's gap was nearly always narrower than the measured one, by 0.55 eV on average.", "The remaining notes are on the crystal's structure and ground state.", "The gap of an oxide of Zn, Cd, In or tetravalent Sn in r²SCAN is often half the real one."], "structure": {"cell": {"a": 11.236, "b": 3.366, "c": 6.697, "beta": 123.8}, "sites": [["K", "4i", 0.4355, 0, 0.6515], ["Zn", "4i", 0.1902, 0, 0.0805], ["O", "2a", 0, 0, 0], ["O", "4i", 0.1973, 0, 0.7729]], "relaxed_in": "r²SCAN", "starting_structure": "a calculated one from the Alexandria database"}, "values": {"refractive_index_at_long_wavelengths": 1.79, "electronic_permittivity": 3.22, "refractive_index_at_589_nm": 1.84, "refractive_index_at_589_nm_by_polarisation": {"nearly perpendicular to the ab plane": 1.8, "along b": 1.86, "at 6° from a": 1.88}, "birefringence_at_long_wavelengths": 0.063, "birefringence_at_589_nm": 0.08, "abbe_number": 19, "onset_of_direct_absorption_at_1_per_μm_eV": 3.15, "onset_above_band_gap_eV": 0.05, "onset_of_direct_absorption_at_10_per_μm_eV": 4.14, "direct_absorption_at_589_nm_per_μm": 0, "efficiency_of_an_ideal_solar_cell_0.5_μm_thick_by_direct_absorption_percent": 3.0}, "ground_state": {"method": "r²SCAN", "program": "dft", "energy_above_hull_meV_per_atom": 6, "magnetic_order": "none"}, "notes_on_the_results": {"notes": ["Every transition is moved up by 1.11 eV, which makes the least direct gap 3.10 eV, as in HSE06. That is also its band gap.", "The transition across r²SCAN's least direct gap, at Γ, is allowed: its Kane energy 2|p|²/m is 1.11 eV, as a mean over polarisations.", "Some polarisation reaches 1 per μm at 3.10 eV, and at 3.61 eV all of them do, a spread of 0.51 eV. The first polarisation lies along b and the last at 18° from c, 90° apart.", "Up to 10 eV, the mean ε₂, smoothed by 0.1 eV, has a peak of 2.9 at 8.4 eV.", "Sunlight (AM1.5G) offers 1.4 mA/cm² above the band gap of 3.10 eV, of which a film 500 nm thick on a mirror, with no reflection at its front, absorbs 1.2. With only the radiative loss of a perfect absorber with that gap, a film's efficiency would be 3.0%."]}, "run_times": {"this_property": ["HSE06 single point with band energies (7 atoms, 108 k-points, bands at 3 k-points): 13 s on 16 vCPUs (Intel Xeon).", "r²SCAN single point with independent-particle optics (7 atoms, 189 k-points, 53 bands, k·p interpolation between the k-points): 32 s on 4 vCPUs (Intel Xeon).", "r²SCAN single point with independent-particle optics (7 atoms, 189 k-points, 1 k-point for the optics, 11 empty bands): 13 s on 4 vCPUs (Intel Xeon).", "Together these used 6.5 vCPU-minutes."]}}